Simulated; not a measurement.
{"formula": "Ta5NiRu6", "space_group": "Immm", "property": "orbital make-up of the electronic states", "method": {"name": "r²SCAN, with Löwdin's projections of the states", "program": "our DFT code", "known_error": "In our tests on 61 crystals, our DFT code and VASP agreed within 0.05 eV on a centre and 1 point on a share nine times in ten, but another choice of orbitals often changes a share by 10 to 60% of itself, and typically moves a centre by 0.1 eV, or by 0.3 for an early metal's d and 0.7 for a metal's p."}, "notes": ["Our DFT code projects the states on free atoms' orbitals, made orthogonal by Löwdin's method, and our own script averages over energy, so counts and shares are approximate.", "A shell's centre is the mean energy of the middle 80% of its filled states, over all its element's atoms, and its marks are the means around their 10% and 90% points. Its count includes its share of the bonds, so a formally empty shell has one too.", "Energies are from the Fermi level, and states are counted down to −12 eV, or −17 for Ta 5d. A shell may have gaps between its marks, so its centre is a mean and needn't be a level. Weight in a distant band can pull a mark far out, and the centre too.", "Densities of states are of both spins, and are converged to about 5%, except beside narrow peaks and in dips. Those at the Fermi level are averaged over about 0.1 eV, so beside a steep edge they take in its tail.", "The rest of the states lies in shells that aren't named, such as most elements' outer s, or in no orbital, as between the atoms. Most metals' empty p shells aren't projected on, so their neighbours' counts and shares take in part of that weight.", "These states are calculated without spin–orbit coupling, which would split Ta 5d."], "structure": {"cell": {"a": 4.295, "b": 6.611, "c": 12.853}, "sites": [["Ta", "2a", 0, 0, 0], ["Ta", "4i", 0, 0, 0.3546], ["Ta", "4j", 0.5, 0, 0.176], ["Ni", "2d", 0.5, 0, 0.5], ["Ru", "4h", 0, 0.2709, 0.5], ["Ru", "8l", 0, 0.2386, 0.1678]], "relaxed_in": "r²SCAN", "starting_structure": "a calculated one from the Alexandria database"}, "values": {"filled_shells": {"Ta 5d": {"electrons_per_atom": 3.7, "centre_eV": -3.72, "lower_mark_eV": -5.7, "upper_mark_eV": -1.3}, "Ni 3d": {"electrons_per_atom": 8.8, "centre_eV": -1.63, "lower_mark_eV": -3.4, "upper_mark_eV": -0.6}, "Ru 4d": {"electrons_per_atom": 7.3, "centre_eV": -3.44, "lower_mark_eV": -5.4, "upper_mark_eV": -1.4}}, "states_at_the_fermi_level_per_eV_per_atom": 0.52, "mean_states_per_eV_per_atom_in_ranges_from_the_fermi_level": {"−1.5 to 0 eV": 0.69, "−0.3 to 0 eV": 0.41, "0 to 0.3 eV": 0.73, "0 to 1.5 eV": 1.1}, "shares_at_the_fermi_level_percent": {"Ru 4d": 43, "Ta 5d": 39, "Ni 3d": 8, "the rest": 10}, "states_at_the_fermi_level_per_eV_per_atom_of_its_element": {"Ta 5d": 0.48, "Ni 3d": 0.52, "Ru 4d": 0.44}}, "ground_state": {"method": "r²SCAN", "program": "our DFT code", "energy_above_hull_meV_per_atom": 45, "magnetic_order": "none"}, "notes_on_the_results": {"notes": ["Within 1.5 eV of the Fermi level the density of states, per eV and atom and averaged over about 0.1 eV, is highest (1.43) at +1.45 eV. Within 1.5 eV of the Fermi level it is lowest (0.39) at −0.15 eV."]}, "run_times": {"this_property": ["Our DFT code, r²SCAN single point with density of states (12 atoms, 9×9×9 k-mesh, 16×16×16 k-mesh for the density of states): 71 s on 16 vCPUs (AMD EPYC)."]}}